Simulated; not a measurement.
{"title": "On β-ZrF₄(100), Si(CH₃)₄ hands one CH₃ to one Zr atom, and leaves with one of the surface's halogen atoms", "sort": "barrier of a ligand exchange", "process": "A model of a step in thermal atomic layer etching. Materials and reagents are varied systematically, so this pair needn't be a known or workable etch.", "equation": "F* + Si(CH₃)₄ → CH₃* + SiF(CH₃)₃", "notation": "A star marks what is bound to the surface. Each gas is the one written molecule, though some would condense or form dimers, as those of Al and Ga do strongly.", "surface": "β-ZrF₄(100). The reacting atom is one of the top Zr atoms, chosen for its low coordination. It starts with 6 F as neighbours, of which 1 F is terminal. Only paths that hand the ligand to that atom were searched.", "series": [{"series": "On fluorides and fluorinated surfaces, Si(CH₃)₄ hands one CH₃ to a metal atom, and leaves with one of the surface's halogen atoms", "what_changes": "the surface", "here": "β-ZrF₄(100)"}, {"series": "On surfaces of ZrF₄, Si(CH₃)₄ hands one CH₃ to a metal atom, and leaves with one of the surface's halogen atoms", "what_changes": "the face or the site", "here": "β-ZrF₄(100)"}, {"series": "On β-ZrF₄(100), a reagent hands one CH₃ to one Zr atom, and leaves with one of the surface's halogen atoms", "what_changes": "the reagent", "here": "Si(CH₃)₄"}, {"series": "On β-ZrF₄(100), Si(CH₃)₃L hands one L to one Zr atom, and leaves with one of the surface's halogen atoms", "what_changes": "the ligand L", "here": "CH₃"}, {"series": "On β-ZrF₄(100), SiL₄ hands one L to one Zr atom, and leaves with one of the surface's halogen atoms", "what_changes": "the ligand L", "here": "CH₃"}], "method": {"slab": "The slab was cut from the crystal, at r²SCAN+rVV10's lattice, as a stoichiometric and nonpolar one whose ending the learned potential PET-MAD chose. Both its sides were relaxed in r²SCAN+rVV10 before its lowest atoms were held. For this record DFT relaxed all but the 54 held atoms of the slab's 160 (Zr₃₂F₁₂₈), in a periodic cell of 12.59 by 12.59 Å at 75° (1.54 nm²) that is 32.5 Å high.", "dft": "Plane-wave PAW DFT, with a cutoff of 570 eV (around which the plane waves fade out), the Γ point alone, Gaussian smearing of 0.02 eV and a dipole correction. Each gas is one molecule in a box, at the same cutoff. Structures were converged on r²SCAN+rVV10's own forces, to 0.03 eV/Å unless a doubt says otherwise, by our optimiser, in which a learned potential only chooses the next point. Each energy is then a single point with a search for lower electronic states, magnetic ones included. The values in HSE06-D3(BJ), rev-vdW-DF2, RPBE and ωB97M-V are such single points on r²SCAN+rVV10's structures, and not those methods' own minima or saddles. RPBE has no dispersion term, so can put a state that dispersion binds, as it does a large adsorbed molecule, far too high.", "search": "Paths were searched with the potential PET-MAD (PET-MAD-S 1.6, learned from r²SCAN without spin), with D3(BJ) added. From 60 choices of reacting atoms it relaxed 224 poses with the bonds half made, tried to climb from 40 of them to saddles, and drove the bonds from 20 other starts, and found 44 paths, repeats included. The choices were of these sorts: Si goes to a terminal F of the same Zr atom; Si goes to a terminal F that isn't bonded to that Zr atom; Si goes to a bridging F of the same Zr atom; Si goes to a bridging F that isn't bonded to that Zr atom. 7 of the lowest paths were then tried in DFT. The record gives one that runs downhill from the gas if there is one, and otherwise the lowest, preferring those without side reactions. Each saddle has a negative curvature in DFT, and was followed down on both sides. A lower path, or another reaction altogether, may exist. Any barrier between the gas and the path's start wasn't searched for in DFT. Where a path's products lie above its saddle, it was ranked mostly by their energy in the potential. The potential also searched for deeper bound states, from about 30 starts in which the ligand had already passed. In r²SCAN+rVV10, none had a rise to the products over 0.1 eV above the path's largest.", "zero_point_terms": "They are harmonic, from the vibrations of 15 atoms at and around the reacting bonds, with all the others held. None is given for a value whose free molecule isn't wholly among those atoms.", "warnings": "The optimiser's points go through the program's interface for dynamics, which can warn of a trajectory's energy whenever the search jumps to an unrelated structure. A real change of electronic state at a given structure shows against its single point, and is then listed as a doubt."}, "known_errors": ["This sort missed our check against the temperatures at which chlorosilanes begin to exchange Cl for F on fluoride powders, which tests only an order. Over 14 cases, the path's highest point over the free reagent in r²SCAN+rVV10 put 16 of 22 like pairs (73%) in the measured order, where the mark was 75% and chance gives 50%. No other reagent or sort of surface was tested. Si(CH₃)₄, which doesn't react, lay above SiCl₄ on 5 of the 5 fluorides that have both values, where the mark was 5 of 6. No single step's measured barrier was found.", "A search with twice the effort and another seed led DFT to a highest saddle or a product over 0.1 eV lower in 8 of 28 repeated cases (by up to 1.19 eV), and to another sort of outcome in 3. On bare oxides alone, it found a lower one in 4 of 7. A finer k-mesh changed 14 cases' energies by 0.003 eV on average (0.4% of their mean size), and by at most 0.01.", "Molecules and crystals passed our check of the changes between like cases, against measured or tabulated enthalpies, which include the vibrations that these energies lack. r²SCAN+rVV10's mean errors, with their shares of the enthalpies' mean size, were 0.17 eV (5%) for 19 sublimations of halides, 0.10 eV (9%) for 13 gaseous dimers and adducts, 0.31 eV (33%) for 9 gas reactions that each exchange two to four F for Cl (half of it from InF₃ alone) and 0.33 eV (35%) for 4 reactions that form gaseous acetylacetonates. In the first two groups its values mostly lie above the enthalpies. On r²SCAN+rVV10's structures the four shares were 4, 8, 50 and 52% in HSE06-D3(BJ); 11, 10, 39 and 46% in rev-vdW-DF2; 43, 42, 41 and 53% in RPBE; 4, 5, 35 and 24% in ωB97M-V.", "Energies are electronic ones, extrapolated to no smearing, with no zero-point, thermal or entropy terms and no spin–orbit coupling. They hold for this slab and coverage, and the slab's size wasn't varied for this case."], "doubts": ["Some of these results are doubtful; see the notes after them."], "reacting_bonds": {"site_and_mechanism": "Si goes to a terminal F of the same Zr atom", "bonds_to_form": ["C170–Zr25", "Si161–F143"], "bonds_to_break": ["Si161–C170"], "bonds_free_to_break_or_stay": ["F143–Zr25"]}, "outcome": "One saddle was found on the path.", "values": [{"quantity": "barrier", "definition": "The energy of the saddle less that of the adsorbed complex. The path itself starts 0.08 eV above the latter, and no barrier between those two was calculated.", "eV": {"r²SCAN+rVV10": 1.51, "HSE06-D3(BJ)": 1.56, "rev-vdW-DF2": 1.49, "RPBE": 1.72, "ωB97M-V": 1.48}, "agreement": "The slab's 4 methods with dispersion span 0.08 eV, or 5% of r²SCAN+rVV10's value.", "zero_point_term_to_add_eV": {"r²SCAN+rVV10": 0.0}}, {"quantity": "saddle's energy from the gas", "definition": "The energy of the saddle less that of the reactants apart. It's negative where the saddle lies below the gas's level.", "eV": {"r²SCAN+rVV10": 0.97, "HSE06-D3(BJ)": 1.03, "rev-vdW-DF2": 1.13, "RPBE": 2.21, "ωB97M-V": 0.95}, "agreement": "The slab's 4 methods with dispersion agree on the sign, and span 0.18 eV, or 19% of r²SCAN+rVV10's value. RPBE, without dispersion, has the same sign as r²SCAN+rVV10."}, {"quantity": "reverse barrier", "definition": "The energy of the saddle less that of the path's end.", "eV": {"r²SCAN+rVV10": 1.25, "HSE06-D3(BJ)": 1.28, "rev-vdW-DF2": 1.11, "RPBE": 1.07, "ωB97M-V": 1.26}, "agreement": "The slab's 4 methods with dispersion span 0.17 eV, or 14% of r²SCAN+rVV10's value.", "zero_point_term_to_add_eV": {"r²SCAN+rVV10": 0.01}}, {"quantity": "largest rise", "definition": "Each method's own largest rise from one state to a later one, between the reactants and the products, among the states that it calculated. In r²SCAN+rVV10 it's from the adsorbed complex to the saddle.", "eV": {"r²SCAN+rVV10": 1.51, "HSE06-D3(BJ)": 1.56, "rev-vdW-DF2": 1.49, "RPBE": 2.21, "ωB97M-V": 1.48}, "agreement": "The slab's 4 methods with dispersion span 0.08 eV, or 5% of r²SCAN+rVV10's value.", "zero_point_term_to_add_eV": {"r²SCAN+rVV10": 0.0}}, {"quantity": "adsorption energy", "definition": "The energy of the adsorbed complex less that of the reactants apart. It's negative where the gas binds, before it reacts. Only places near the reacting sites were searched.", "eV": {"r²SCAN+rVV10": -0.54, "HSE06-D3(BJ)": -0.53, "rev-vdW-DF2": -0.36, "RPBE": 0.49, "ωB97M-V": -0.53}, "agreement": "The slab's 4 methods with dispersion agree on the sign, and span 0.18 eV, or 33% of r²SCAN+rVV10's value. RPBE, without dispersion, has the opposite sign to r²SCAN+rVV10."}, {"quantity": "reaction energy", "definition": "The energy of the products apart less that of the reactants apart. It's negative where the step releases energy. The surface after was relaxed from this path's end, and may not be in its lowest form.", "eV": {"r²SCAN+rVV10": 0.72, "HSE06-D3(BJ)": 0.71, "rev-vdW-DF2": 0.8, "RPBE": 0.93, "ωB97M-V": 0.72}, "agreement": "The slab's 4 methods with dispersion agree on the sign, and span 0.09 eV, or 13% of r²SCAN+rVV10's value. RPBE, without dispersion, has the same sign as r²SCAN+rVV10."}, {"quantity": "reaction energy before anything leaves", "definition": "The energy of the path's end less that of the reactants apart.", "eV": {"r²SCAN+rVV10": -0.27, "HSE06-D3(BJ)": -0.24, "rev-vdW-DF2": 0.02, "RPBE": 1.14, "ωB97M-V": -0.31}, "agreement": "The slab's 4 methods with dispersion lie on both sides of zero, and span 0.33 eV, or 122% of r²SCAN+rVV10's value. RPBE, without dispersion, has the opposite sign to r²SCAN+rVV10."}, {"quantity": "desorption energy of what leaves", "definition": "The energy of the products apart less that of the path's end. It includes the surface's relaxation afterwards, and no barrier to it was searched for.", "eV": {"r²SCAN+rVV10": 0.99, "HSE06-D3(BJ)": 0.95, "rev-vdW-DF2": 0.78, "RPBE": -0.21, "ωB97M-V": 1.02}, "agreement": "The slab's 4 methods with dispersion agree on the sign, and span 0.24 eV, or 24% of r²SCAN+rVV10's value. RPBE, without dispersion, has the opposite sign to r²SCAN+rVV10."}], "rate_constants": {"about": "log₁₀ of rates in s⁻¹ over one saddle at one site, by harmonic transition-state theory. Each takes its method's energies, and r²SCAN+rVV10's quantum vibrations of the atoms that the zero-point terms cover, with those under 50 cm⁻¹ raised to that. The spread is that of the methods with dispersion. It isn't the whole error, since tunnelling, other paths, anharmonic motion and the other atoms' entropy are left out. None is given where a barrier is too low for the theory, or from a molecule that the method binds by under 3kT. They haven't been checked against measurements, and aren't rates of growth or etching.", "tables": [{"of": "From the adsorbed complex over the saddle. The molecule can desorb instead, so this doesn't rank gases by how readily they react.", "rates": [{"celsius": 150, "log10_per_second": {"r²SCAN+rVV10": -6.4, "HSE06-D3(BJ)": -7.0, "rev-vdW-DF2": -6.1, "RPBE": null, "ωB97M-V": -6.0}, "spread_in_decades": 1.0}, {"celsius": 250, "log10_per_second": {"r²SCAN+rVV10": -3.0, "HSE06-D3(BJ)": -3.5, "rev-vdW-DF2": -2.7, "RPBE": null, "ωB97M-V": -2.7}, "spread_in_decades": 0.8}, {"celsius": 350, "log10_per_second": {"r²SCAN+rVV10": -0.7, "HSE06-D3(BJ)": -1.1, "rev-vdW-DF2": -0.5, "RPBE": null, "ωB97M-V": -0.4}, "spread_in_decades": 0.7}]}, {"of": "Backwards from the path's end over the saddle. The molecule can desorb instead, so this doesn't rank gases by how readily they react.", "rates": [{"celsius": 150, "log10_per_second": {"r²SCAN+rVV10": -2.7, "HSE06-D3(BJ)": -3.1, "rev-vdW-DF2": -1.1, "RPBE": null, "ωB97M-V": -2.9}, "spread_in_decades": 2.0}, {"celsius": 250, "log10_per_second": {"r²SCAN+rVV10": 0.1, "HSE06-D3(BJ)": -0.2, "rev-vdW-DF2": 1.4, "RPBE": null, "ωB97M-V": 0.0}, "spread_in_decades": 1.6}, {"celsius": 350, "log10_per_second": {"r²SCAN+rVV10": 2.0, "HSE06-D3(BJ)": 1.8, "rev-vdW-DF2": 3.1, "RPBE": null, "ωB97M-V": 2.0}, "spread_in_decades": 1.3}]}]}, "states": {"about": "All of these are r²SCAN+rVV10's, unless a key names another method. An atom's number is its place in the cell, and a bonded neighbour is any atom within about 1.3 times the sum of the covalent radii, which at a saddle can be a mere contact. Energies count from the surface before the step, with any arriving gas far away. An imaginary wavenumber is from DFT's curvature along a direction that the optimiser's model gave, so its size is a lower limit. Stiff vibrations are the harmonic ones above 1300 cm⁻¹, of the atoms around the reacting bonds alone. A slab's gap and edges are those of the whole thin slab at its k-points, surface states and underside included, so they aren't the material's own. Where a molecule has no bound empty level, its LUMO is a state of its box. The dipole is the whole cell's, and is positive where its positive end is on top.", "in_order": [{"state": "the surface before the step", "is": "a minimum", "lengths_Å": {"F143–Zr25": 1.87}, "bonded_neighbours_Å": {"Zr25": "F143 1.87, F133 2.02, F110 2.03, F119 2.04, F124 2.05, F116 2.12", "F143": "Zr25 1.87"}, "bader_charges_e": {"Zr25": 2.88, "F143": -0.65}, "gap_eV": {"r²SCAN+rVV10": 5.56, "HSE06-D3(BJ)": 7.06}, "band_edges_from_the_vacuum_eV": {"r²SCAN+rVV10": {"highest_filled": -10.82, "lowest_empty": -5.26}, "HSE06-D3(BJ)": {"highest_filled": -11.98, "lowest_empty": -4.92}}, "dipole_e_Å": 0.01}, {"state": "the arriving gas", "is": "a molecule of SiC₄H₁₂", "lengths_Å": {"Si161–C170": 1.87}, "stiff_vibrations_per_cm": [1455, 1456, 3019, 3097, 3097], "bonded_neighbours_Å": {"Si161": "C170 1.87, C174 1.87, C162 1.87, C166 1.87", "C170": "H173 1.09, H171 1.09, H172 1.09, Si161 1.87"}, "bader_charges_e": {"Si161": 2.94, "C170": -0.72}, "homo_lumo_gap_eV": {"r²SCAN+rVV10": 7.08, "HSE06-D3(BJ)": 7.36}}, {"state": "the adsorbed complex", "is": "a minimum off the path, the lowest that was found with the gas whole, which may lie at another site", "energy_eV": -0.54, "lengths_Å": {"Si161–C170": 1.87, "H175–Zr30": 2.41, "C174–Zr30": 2.91}, "stiff_vibrations_per_cm": [1456, 1457, 3019, 3098, 3101], "bonded_neighbours_Å": {"Zr30": "F148 1.88, F128 2.05, F134 2.06, F117 2.06, F139 2.08, F109 2.10", "Si161": "C166 1.86, C162 1.86, C170 1.87, C174 1.91", "C170": "H172 1.09, H173 1.09, H171 1.09, Si161 1.87", "C174": "H176 1.09, H177 1.09, H175 1.10, Si161 1.91", "H175": "C174 1.10"}, "bader_charges_e": {"Zr30": 2.87, "Si161": 2.94, "C170": -0.75, "C174": -0.71, "H175": -0.04, "sum over the atoms from the gas": 0.11}, "gap_eV": {"r²SCAN+rVV10": 2.89, "HSE06-D3(BJ)": 3.87}, "dipole_e_Å": 0.43}, {"state": "the path's start", "is": "a minimum", "energy_eV": -0.45, "lengths_Å": {"C170–Zr25": 3.93, "Si161–F143": 4.2, "Si161–C170": 1.89, "F143–Zr25": 1.88}}, {"state": "the saddle", "is": "a saddle", "energy_eV": 0.97, "lengths_Å": {"C170–Zr25": 2.32, "Si161–F143": 2.05, "Si161–C170": 2.54, "F143–Zr25": 2.0}, "angles_deg": {"Si161–C170–Zr25": 87, "F143–Zr25–C170": 84, "C170–Si161–F143": 77, "Zr25–F143–Si161": 111}, "imaginary_wavenumber_per_cm": 212, "stiff_vibrations_per_cm": [1412, 1458, 2820, 3082, 3161], "bonded_neighbours_Å": {"Zr25": "F143 2.00, F133 2.06, F110 2.07, F116 2.08, F119 2.09, F124 2.14, H173 2.27, C170 2.32", "F143": "Zr25 2.00, Si161 2.05", "Si161": "C162 1.85, C174 1.85, C166 1.87, F143 2.05", "C170": "H172 1.09, H171 1.09, H173 1.12, Zr25 2.32"}, "bader_charges_e": {"Zr25": 2.8, "F143": -0.79, "Si161": 2.85, "C170": -0.54}, "gap_eV": {"r²SCAN+rVV10": 3.1, "HSE06-D3(BJ)": 4.06}, "dipole_e_Å": 0.88, "other_bonds_since_the_reactants": "Zr25–H173 formed"}, {"state": "the path's end", "is": "a minimum", "energy_eV": -0.27, "lengths_Å": {"C170–Zr25": 2.21, "Si161–F143": 1.71, "Si161–C170": 3.72, "F143–Zr25": 2.2}, "stiff_vibrations_per_cm": [1404, 1427, 2963, 3056, 3148], "bonded_neighbours_Å": {"Zr25": "F116 2.04, F133 2.07, F119 2.08, F110 2.09, F124 2.18, F143 2.20, C170 2.21", "F143": "Si161 1.71, Zr25 2.20", "Si161": "F143 1.71, C174 1.84, C162 1.84, C166 1.85", "C170": "H172 1.09, H171 1.09, H173 1.10, Zr25 2.21"}, "bader_charges_e": {"Zr25": 2.74, "F143": -0.86, "Si161": 3.03, "C170": -0.47}, "gap_eV": {"r²SCAN+rVV10": 2.66, "HSE06-D3(BJ)": 3.69}, "dipole_e_Å": 0.83}, {"state": "the surface after the step", "is": "a minimum", "lengths_Å": {"C170–Zr25": 2.17}, "stiff_vibrations_per_cm": [1390, 1400, 2978, 3059, 3097], "bonded_neighbours_Å": {"Zr25": "F119 2.03, F133 2.03, F124 2.06, F110 2.06, F116 2.15, C170 2.17", "C170": "H173 1.09, H171 1.10, H172 1.10, Zr25 2.17"}, "bader_charges_e": {"Zr25": 2.72, "C170": -0.54}, "gap_eV": {"r²SCAN+rVV10": 2.82, "HSE06-D3(BJ)": 3.87}, "band_edges_from_the_vacuum_eV": {"r²SCAN+rVV10": {"highest_filled": -7.85, "lowest_empty": -5.03}, "HSE06-D3(BJ)": {"highest_filled": -8.56, "lowest_empty": -4.69}}, "dipole_e_Å": 0.19}, {"state": "the leaving gas", "is": "a molecule of SiC₃H₉F", "lengths_Å": {"Si161–F143": 1.61}, "bonded_neighbours_Å": {"F143": "Si161 1.61", "Si161": "F143 1.61, C166 1.86, C174 1.86, C162 1.86"}, "bader_charges_e": {"F143": -0.88, "Si161": 3.06}, "homo_lumo_gap_eV": {"r²SCAN+rVV10": 7.31, "HSE06-D3(BJ)": 7.63}}]}, "structures": {"about": "Positions in Å of the reacting groups and the atoms that hold them, with the vacuum along +z. The minima and saddles are r²SCAN+rVV10's. The slab is periodic in its plane, so two bonded atoms may be printed a cell apart.", "the path's start": "Zr25 15.18 11.84 17.91; F110 17.09 11.21 18.23; F116 16.01 12.87 16.27; F119 13.27 11.76 17.20; F124 15.24 10.32 16.53; F133 14.67 13.74 18.40; F143 14.70 11.08 19.56; Si161 17.16 14.00 21.31; C162 15.34 13.94 21.73; H163 14.77 13.26 21.09; H164 15.21 13.60 22.76; H165 14.88 14.93 21.65; C166 18.03 15.21 22.43; H167 17.65 16.22 22.29; H168 17.90 14.94 23.48; H169 19.11 15.23 22.23; C170 17.45 14.61 19.54; H171 16.82 15.48 19.32; H172 18.49 14.91 19.46; H173 17.27 13.85 18.77; C174 17.89 12.29 21.48; H175 17.90 11.97 22.52; H176 17.31 11.54 20.93; H177 18.92 12.24 21.11", "the saddle": "Zr25 15.19 11.88 17.94; F110 17.07 11.00 18.08; F116 15.99 12.86 16.29; F119 13.25 11.68 17.21; F124 15.26 10.33 16.47; F133 14.29 13.72 18.20; F143 14.47 10.52 19.21; Si161 15.00 10.95 21.15; C162 13.33 11.69 21.42; H163 12.54 11.11 20.94; H164 13.14 11.72 22.50; H165 13.27 12.72 21.05; C166 16.19 11.60 22.44; H167 16.20 12.68 22.56; H168 15.83 11.15 23.37; H169 17.21 11.25 22.28; C170 16.20 12.75 19.83; H171 15.75 13.51 20.47; H172 17.13 12.38 20.27; H173 16.59 13.35 18.97; C174 15.21 9.11 21.24; H175 15.37 8.81 22.28; H176 14.36 8.57 20.83; H177 16.09 8.79 20.67", "the path's end": "Zr25 15.20 11.93 17.93; F110 17.11 11.08 18.07; F116 15.97 12.84 16.28; F119 13.22 11.51 17.48; F124 15.27 10.27 16.51; F133 14.17 13.72 18.02; F143 14.76 10.26 19.29; Si161 14.71 9.56 20.85; C162 13.15 10.26 21.53; H163 12.29 9.97 20.92; H164 12.98 9.89 22.55; H165 13.18 11.35 21.58; C166 16.24 10.10 21.74; H167 16.20 11.14 22.08; H168 16.35 9.46 22.62; H169 17.14 9.97 21.14; C170 16.01 12.87 19.76; H171 15.24 13.23 20.46; H172 16.77 12.31 20.29; H173 16.48 13.78 19.35; C174 14.70 7.74 20.60; H175 14.68 7.26 21.58; H176 13.83 7.39 20.05; H177 15.60 7.40 20.09"}, "notes_on_the_results": {"doubts": ["The highest saddle lies 0.8 eV above the top of the potential's best path. Either the potential is that far off here, or DFT has lost a lower route."]}, "run_times": ["search for a molecule's low forms with the learned potential OrbMol-v2, 2 runs (14 to 17 atoms): 22 to 34 s each on 8 vCPUs (AMD EPYC).", "search for the step's paths with the learned potential PET-MAD and D3(BJ) (177 atoms): 5,668 s on 16 vCPUs (Intel Xeon).", "r²SCAN+rVV10 relaxation, with the learned potential PET-MAD choosing the steps, 10 runs (160 to 177 atoms): 53 to 396 s each on 16 vCPUs (AMD EPYC).", "r²SCAN+rVV10 single point, with a search for lower electronic states, 13 runs (160 to 177 atoms): 111 to 372 s each on 16 vCPUs (AMD EPYC, Intel Xeon).", "r²SCAN+rVV10 relaxation of a molecule in the DFT code, with the learned potential PET-MAD choosing the steps, 3 runs (14 to 17 atoms): 24 to 39 s each on 8 vCPUs (AMD EPYC).", "r²SCAN+rVV10 single point of a molecule in the DFT code, with a search for lower electronic states, 5 runs (14 to 17 atoms): 28 to 65 s each on 8 vCPUs (AMD EPYC).", "r²SCAN+rVV10 search for saddles and their ends in the DFT code, with the learned potential PET-MAD choosing the steps (177 atoms): 2,462 s on 16 vCPUs (AMD EPYC).", "rev-vdW-DF2 single point of a molecule in the DFT code, with a search for lower electronic states, 4 runs (14 to 17 atoms): 20 to 41 s each on 8 vCPUs (AMD EPYC).", "RPBE single point of a molecule in the DFT code, with a search for lower electronic states, 4 runs (14 to 17 atoms): 11 to 24 s each on 8 vCPUs (AMD EPYC).", "HSE06-D3(BJ) single point of a molecule in the DFT code, with a search for lower electronic states, 3 runs (14 to 17 atoms): 30 to 48 s each on 8 vCPUs (AMD EPYC).", "ωB97M-V single point of a molecule in the DFT code, with a search for lower electronic states, 2 runs (14 to 17 atoms): 81 to 98 s each on 8 vCPUs (AMD EPYC).", "rev-vdW-DF2 single point, with a search for lower electronic states, 2 runs (160 to 163 atoms): 52 to 88 s each on 16 vCPUs (AMD EPYC).", "RPBE single point, with a search for lower electronic states, 2 runs (160 to 163 atoms): 42 to 95 s each on 16 vCPUs (AMD EPYC).", "HSE06-D3(BJ) single point, with a search for lower electronic states, 2 runs (160 to 163 atoms): 23 to 26 s each on one H200.", "ωB97M-V single point, with a search for lower electronic states, 2 runs (160 to 163 atoms): 59 to 64 s each on one H200.", "rev-vdW-DF2 single points on 4 structures in the DFT code, with a search for lower electronic states (177 atoms): 313 s on 16 vCPUs (AMD EPYC).", "RPBE single points on 4 structures in the DFT code, with a search for lower electronic states (177 atoms): 252 s on 16 vCPUs (AMD EPYC).", "HSE06-D3(BJ) single points on 4 structures in the DFT code, with a search for lower electronic states (177 atoms): 92 s on one H200.", "ωB97M-V single points on 4 structures in the DFT code, with a search for lower electronic states (177 atoms): 304 s on one H100.", "r²SCAN+rVV10 force constants by finite differences in the DFT code, 5 runs (160 to 177 atoms): 466 to 1,430 s each on 16 vCPUs (AMD EPYC).", "r²SCAN+rVV10 force constants by finite differences in the DFT code, 2 runs (14 to 17 atoms): 171 to 197 s each on 8 vCPUs (AMD EPYC).", "search for bound states with the learned potential PET-MAD and D3(BJ) (177 atoms): 550 s on 16 vCPUs (AMD EPYC).", "search for low forms with the learned potential PET-MAD and D3(BJ) (163 atoms): 2,738 s on 16 vCPUs (AMD EPYC).", "r²SCAN+rVV10 relaxation of a molecule in the DFT code, with the learned potential OrbMol-v2 choosing the steps, 2 runs (14 to 17 atoms): 19 to 21 s each on 16 vCPUs (AMD EPYC).", "HSE06-D3(BJ) single point of a molecule in the DFT code, with a search for lower electronic states (17 atoms): 10 s on one H200.", "ωB97M-V single point of a molecule in the DFT code, with a search for lower electronic states, 2 runs (14 to 17 atoms): 18 s each on one H200.", "a run of the DFT code that needed more memory (14 atoms): 55 s on 8 vCPUs (AMD EPYC)."]}